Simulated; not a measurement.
{"formula": "K2Na4Fe2O5", "space_group": "P4_2/mnm", "property": "relaxed structure and formation energy", "method": {"name": "r²SCAN+U (U = 2.5 eV on Fe)", "program": "dft", "known_error": "On oxides and halides with a U in our tests, it missed measured formation enthalpies by 0.03 eV per atom and volumes by 1% on average. Its competing phases and elements may have used any of our builds. Put on one zero, their energies agreed within 0.13 meV per atom in nine of ten, but about one magnetic run in fifty ended in another state."}, "notes": ["A learned potential took the relaxation's first steps, and DFT finished it. No distortion of lower symmetry was looked for, except any that an order of spins or orbitals brings, so the crystal may be unstable against one.", "The hull is built from a list of measured and predicted phases of these elements, in the same method. Most of those were relaxed by a learned potential and then loosely by DFT, which in a few left the potential's cell as it was.", "The energies of the metals with a U, and of O₂, F₂ and Cl₂, each have a shift that is fitted to measured formation enthalpies.", "A label such as Na1 counts that element's sites, in the structure's order.", "The formation energy is relative to bcc K, bcc Na, Fe's fitted energy and O₂'s fitted energy.", "Our list of phases has no other structure of this formula, so none was compared.", "The relaxed crystal is itself among the listed phases, one from the Materials Project.", "In our tests on oxides, the gap in r²SCAN with a U missed measured ones by 0.5 eV on average, and was about as often too wide as too narrow.", "r²SCAN+U can choose the wrong magnetic order, or give one to a crystal that really has none."], "caution": "Some of these results are doubtful; see the notes after them.", "structure": {"cell": {"a": 6.365, "c": 10.355}, "sites": [["K", "4f", 0.3101, 0.3101, 0], ["Na", "4d", 0, 0.5, 0.25], ["Na", "4e", 0, 0, 0.2228], ["Fe", "4g", 0.2088, 0.7912, 0], ["O", "2a", 0, 0, 0], ["O", "8j", 0.2118, 0.2118, 0.3358]], "relaxed_in": "r²SCAN+U (U = 2.5 eV on Fe)", "before_relaxation": {"source": "a calculated one from the Materials Cloud three-dimensional crystals database, as copied in the data set Massive Atomic Diversity", "space_group": "P4_2/mnm", "cell": {"a": 6.374, "c": 10.312}, "sites": [["K", "4f", 0.3082, 0.3082, 0], ["Na", "4d", 0, 0.5, 0.25], ["Na", "4e", 0, 0, 0.2224], ["Fe", "4g", 0.21, 0.79, 0], ["O", "2a", 0, 0, 0], ["O", "8j", 0.2128, 0.2128, 0.3375]]}}, "values": {"formation_energy_eV_per_atom": -1.525, "energy_above_hull_meV_per_atom": 17, "band_gap_eV": 2.41, "gap_is_direct": false, "least_direct_gap_eV": 2.46, "density_g_per_cm3": 2.86, "volume_Å3_per_atom": 16.14, "magnetic_order": "antiferromagnetic", "kind_of_order_is_decided_in_this_method": true, "net_moment_μB_per_formula_unit": 0.0, "dimensions_of_bonding": 3, "is_polar": false, "nearest_neighbours_Å": {"Fe–O": 1.84, "Na–O": 2.24, "K–O": 2.79}, "neighbours": {"K": "5 O (1 at 2.79 and 4 at 3.07 Å) [2 more O at 3.59 Å]", "Na1": "4 O at 2.44 Å [NaO₄, with angles of 98 and 137°]", "Na2": "5 O (2 at 2.24, 1 at 2.31 and 2 at 2.66 Å)", "Fe": "3 O (2 at 1.84 and 1 at 1.88 Å) [FeO₃ trigonal plane]", "O1": "2 Fe at 1.88 Å (180° apart), 2 Na at 2.31 Å and 2 K at 2.79 Å", "O2": "1 Fe at 1.84 Å, 4 Na (1 at 2.24, 2 at 2.44 and 1 at 2.66 Å) and 2 K at 3.07 Å"}, "shortest_distances_of_other_pairs_Å": {"Na–Fe": 2.98, "K–Fe": 3.13, "Na–Na": 3.19, "K–Na": 3.34, "K–K": 3.42, "Fe–Fe": 3.76}, "lowest_mixture_of_other_formulas": [{"formula": "KNa4FeO4", "space_group": "Pbca", "share_of_atoms": 0.641, "formation_energy_eV_per_atom": -1.617, "structure_is_from": "the Materials Project"}, {"formula": "K2NaFeO3", "space_group": "Cmme", "share_of_atoms": 0.179, "formation_energy_eV_per_atom": -1.685, "structure_is_from": "the Materials Project"}, {"formula": "K3Na2FeO4", "space_group": "P2_1/c", "share_of_atoms": 0.128, "formation_energy_eV_per_atom": -1.589, "structure_is_by_analogy": true}, {"formula": "Fe", "share_of_atoms": 0.051}], "energy_above_that_mixture_meV_per_atom": 17}, "notes_on_the_results": {"notes": ["Through its 4 O, Na1 shares edges with 4 Na, and corners with 4 Na (Na–O–Na 134°) and 4 Fe. Through its 5 O, Na2 shares edges with 4 Na and 2 Fe, and corners with 5 Na (Na–O–Na 135 to 180°) and 2 Fe. Through its 3 O, Fe shares edges with 2 Na, and corners with 6 Na and 1 Fe (Fe–O–Fe 180°). That count leaves out K.", "The lowest calculated mixture of competing phases rests on the fitted energy of Fe, with which that metal's compounds are usually off by 0.1 eV for each of its atoms, and seldom by over 0.3. Alloys and other metal-rich compounds of Fe are left out in r²SCAN+U, and one of them might lower the mixture.", "Occupations of the d shells' natural orbitals, out of 1 for each spin, with U = 2.5 eV on Fe: Fe, majority 1.00 × 2, 0.99 × 2, 0.93 and minority 0.82, 0.20, 0.18, 0.09, 0.06.", "The electrons with a U may settle in several states, and this is the lowest that a search found in this cell.", "The band gap is indirect, from X to Γ. The least direct gap lies at Γ."]}, "run_times": {"relaxation_and_ground_state": ["The learned potential PET-OMat, first guess at the structure, which DFT may not use (26 atoms): 11 s on 4 vCPUs (AMD EPYC).", "r²SCAN+U single point, 10 runs (26 atoms, spin-polarised): from 20 s (18 k-points, light settings) to 45 s (36 k-points, light settings) on 4 vCPUs (AMD EPYC), summing to 4.7 min.", "r²SCAN+U single point, 7 runs (spin-polarised): from 17 s (52 atoms, 18 k-points, light settings) to 31 s (26 atoms, 96 k-points) on 16 vCPUs (AMD EPYC), summing to 2.4 min.", "r²SCAN+U search for the lowest filling of the orbitals, 2 runs (26 atoms, 8 k-points, spin-polarised, light settings): 24 to 53 s each on 4 vCPUs (AMD EPYC).", "r²SCAN+U relaxation, 2 runs (26 atoms, 36 k-points, spin-polarised): 22 s (6 steps) and 26 s (5 steps) on 16 vCPUs (AMD EPYC).", "r²SCAN+U single point (26 atoms, 36 k-points, light settings): 22 s on 4 vCPUs (AMD EPYC).", "r²SCAN+U single point with band energies, 2 runs (26 atoms, 96 k-points, spin-polarised): 32 s (bands at 15 k-points) and 42 s (bands at 38 k-points) on 16 vCPUs (AMD EPYC).", "Together these used 98 vCPU-minutes."]}}